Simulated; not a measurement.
{"formula": "Y2Cu2Al", "space_group": "Immm", "property": "optical response and colour of a metal", "method": {"name": "r²SCAN", "program": "dft", "known_error": "In our tests on 21 metals, its reflectance near 633 nm missed the measured one by 4 percentage points in the median, but by 19 to 28 in copper, TiN and AuAl₂, and in an earlier test by 38 in VN."}, "notes": ["The spectrum is that of independent particles, without local fields or spin–orbit coupling. The free electrons' damping isn't calculated, but taken as 0.1 eV. The transitions between bands are smeared by 0.1 eV, and their lifetimes, which would smooth peaks and dips, are left out.", "A reflectance is a flat surface's at normal incidence, and the colour is that of its mirror reflection in daylight. They and ε are means over polarisations. The film is free-standing and has that mean ε, and the sunlight is AM1.5G. The sphere is far smaller than the wavelength, and a value for a range is a mean over photon energy.", "r²SCAN puts the filled d bands of Cu too high, so any transitions from them begin too low, in a true metal by some tenths of an eV. These are the figures of the magnetic order that is given, and can change much with that order. The plasma energy and colour can be far off if the moments are false.", "The lowest plasmon is taken as the first energy at which ε₁ rises through zero with an ε₂ under 2, or under 5 if that zero is sharp. The strongest peak of energy loss can lie far higher. Over 8 eV ε₁ often grazes zero, so the plasmon can be many eV wide, and another zero could have counted. Its energy hasn't been tested against measurement."], "caution": "The crystal's structure or ground state is in some doubt; see the notes after the results.", "values": {"unscreened_plasma_energy_of_free_electrons_eV": 4.22, "least_unscreened_plasma_energy_over_polarisations_eV": 3.47, "polarisation_of_plasmon_and_onset": "along a", "lowest_plasmon_eV": 13.35, "interband_onset_eV": null, "reflectance_percent": {"450 nm": 47, "550 nm": 65, "633 nm": 69, "650 nm": 69}, "permittivity_at_633_nm": {"ε1": -12, "ε2": 13}, "interband_ε2": {"0.5 eV": 66, "0.75 eV": 46, "1 eV": 41, "1.25 eV": 35, "1.5 eV": 26, "2 eV": 12, "3 eV": 5.2, "5 eV": 7.1}, "plasmonic_quality_−ε1/ε2_at_633_nm": 0.88, "colour_CIELAB": {"L*": 84, "a*": -2, "b*": 16, "C*": 16}, "sunlight_absorbed_by_an_opaque_piece_percent": 35, "daylight_through_a_10_nm_film_percent": 38, "width_of_hyperbolic_range_eV": 0.0, "absorption_of_a_small_sphere_in_water_um2_per_um3": {"400 to 700 nm": 30, "700 to 1350 nm": 4.3}, "mean_interband_ε2_from_800_to_2500_nm": 41}, "structure": {"cell": {"a": 4.195, "b": 5.526, "c": 8.614}, "sites": [["Y", "4i", 0, 0, 0.2995], ["Cu", "4g", 0, 0.2681, 0], ["Al", "2b", 0, 0.5, 0.5]], "relaxed_in": "r²SCAN", "starting_structure": "a calculated one from the Alexandria database"}, "ground_state": {"method": "r²SCAN", "program": "dft", "energy_above_hull_meV_per_atom": 11, "magnetic_order": "ferromagnetic", "kind_of_order_is_decided_in_this_method": false}, "notes_on_the_results": {"notes": ["The free electrons' plasma energy is 4.22 eV (4.8 along a, 4.3 along b and 3.5 along c). The plasmon is given for light polarised along a, where the crystal conducts best. That polarisation's ε₁ first rises through zero at 2.72 eV, but with an ε₂ of 4.9 that is too damped to count as a plasmon. With such a loss a zero counts only if its width is under a fifth of its energy, and this one's width is 1.57 eV. The lowest zero that is sharp, or has little loss, is the plasmon at 13.35 eV.", "Up to 8 eV, the mean ε₂ of the transitions between bands has a local peak of 8.5 at 4.5 eV. For light polarised along a, the ε₂ of the transitions between bands is already over 1 at 0.3 eV, the lowest energy that is looked at, so no onset is given. A clear window, in which it stays under 1 just above the plasmon, is looked for only where the plasmon lies under 5 eV.", "At 633 nm, by axis, ε is −10 + 8.8i along a, −17 + 18i along b and −8.5 + 14i along c. Depending on the polarisation, it reflects 70% along a, 73% along b and 63% along c, a contrast of 11 points by the unrounded values.", "Between 0.5 and 5 eV, a small sphere of it in water absorbs with its most prominent peak at 2.93 eV, where its cross-section for each volume is 45 μm² per μm³ and ε is −4.9 + 5.3i for the polarisation that absorbs most. By 5 eV that cross-section has risen further, to 70. The sphere's plasmon needs ε₁ near −3.5 and a small ε₂.", "From 2.73 eV to 4.60 eV, ε₁ is negative for one polarisation and positive for another, and that is the widest of several such stretches. But to count as hyperbolic it has to be larger in size than ε₂ in both, and no such range is 0.05 eV wide. Within that stretch it comes nearest at 3.24 eV, where ε is 2.9 + 6.0i along a, −2.9 + 6.0i along b and 2.3 + 5.2i along c.", "The remaining notes are on the crystal's structure and ground state.", "The magnetic order is undecided, since the lowest states are too close to rank with confidence. DFT often gives a metal weak moments that the real one lacks, so this one's may not be real."]}, "run_times": {"this_property": ["r²SCAN single point with independent-particle optics (5 atoms, 864 k-points, 40 empty bands, spin-polarised): 16 min on 4 vCPUs (AMD EPYC)."]}}